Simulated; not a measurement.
{"material": "amorphous SiO₂/largely crystalline HfO₂ with an oxide layer of 50% Mg and 50% W, at 3.6×10¹⁴ cations/cm²", "family": "thinner and thicker dipole layers between amorphous silica and largely crystalline hafnia", "design": {"dopant": "Mg", "codopant": "W", "share": 50, "cations": 4}, "added_cations_1e14_per_cm2": {"Mg": 1.81, "W": 1.81}, "method": "Learned potentials made this structure. NEP89 quenched the two films, and PET-MAD relaxed them, and then, with every mass set to 25 u, melted the middle of the stack at 5000 K, held it at 3200 K for 4.5 ps, cooled it to 1400 K in 9 ps and then to 100 K, and relaxed it. r²SCAN at 500 eV (PAW, Γ point, dipole correction) then relaxed it for up to 12 steps, towards 0.12 eV/Å. Atoms tagged 0 stayed where the potentials put them, and those tagged 2 moved as one body. The undoped stacks' and crystalline oxides' values were calculated beforehand in the DFT code, with the same PAW files. A threshold shift is the vacuum step of a blank, which is the same stack with a layer of HfO₂, less this stack's. The blank's layer has as many cations as this one. What HSE06 adds to the blank is taken from a blank with eight. No cell was tested for whether bonds still join the silica to the hafnia.", "check_against_measurements": "At this dose the method failed its check. With La, Al and Y, mean shifts from the blank were 0.165 V off, where predicting no shift gives 0.166, though the three came out in the measured order. From the stack with no layer, which wasn't the check's zero, they were 0.05 V off. The measured values were interpolated or scaled from other doses, and the other elements and quantities are unchecked at this one. Measured with Mg alone, in other stacks: −0.2 V (Ritzenthaler et al., ICICDT 2015) and −0.5 V (Sato et al., VLSI Symposium 2008), both at unknown doses. No measured shift was compared for W.", "limits": "There is no silicon channel, gate metal or fixed charge, and the layer was put at the interface by hand. The potentials have no explicit long-range electrostatics. PET-MAD's energies favour large dipoles more than r²SCAN's do, so it probably exaggerates differences between layers. The slab's free faces can set its gap. The melt's height is fixed by an assumed volume for each oxide, which the added thickness mostly repeats.", "note": "This is one small glass. Its step scatters from glass to glass by 0.6 to 1.2 V, depending on the layer, so only the mean of many is a prediction. A state's shares are as the DFT code divides it among the atoms, and another division would give other shares.", "zero_of_the_shifts": "The blank only adds HfO₂ to HfO₂, which should shift nothing, yet its vacuum step lies 0.21 ± 0.05 V from that of the stack with no layer, for an unknown cause. So the zero of these shifts is unsure by about that much, and those from the blank were mostly more negative than the measured ones.", "threshold_shift_of_all_cells_V": {"mean": -0.209, "standard_error": 0.069, "cells": 128, "mean_from_the_stack_with_no_layer": 0.004}, "r2SCAN": {"vacuum_step_hafnia_less_silica_eV": 0.167, "slab_gap_eV": 2.598, "highest_filled_state_shares": {"O": 0.96, "Si": 0.0, "Hf": 0.04, "W": 0.0, "Mg": 0.0}, "lowest_empty_state_shares": {"O": 0.39, "Si": 0.0, "Hf": 0.08, "W": 0.53, "Mg": 0.0}, "threshold_shift_V": -1.438, "largest_force_left_eV_per_angstrom": 0.039, "dopants": {"Mg": {"effective_coordination_number": 3.96, "oxygen_bond_angstrom": 1.994, "share_of_its_oxygens_on_Si": 0.44, "share_of_its_oxygens_on_Hf": 0.78}, "W": {"effective_coordination_number": 5.02, "oxygen_bond_angstrom": 1.864, "share_of_its_oxygens_on_Si": 0.0, "share_of_its_oxygens_on_Hf": 0.8}}, "Si_O_Si_bridges": 42, "oxygens_on_one_Si": 12, "O_O_bonds": 0}, "structure_from_the_learned_potentials": {"cell_angstrom": [10.5, 10.5, 28.0], "elements": "O O Si Si O O O O O Si O O O Si Si Si O O Si O Si O O Si O Si O Si O O O O O O O Si Si O Si O Si Si Si O O O Si Si O Si O O O O Si O O Si O O O O O O Si O O O O O Si O Hf O O O O Hf Hf Hf O O O O O Hf O Hf O Hf O O O O Hf Hf O O Hf O O O Hf Hf Hf O O O O Hf O O Hf O O Hf Hf O O O O O O O O Hf O Hf O O O O Hf O O O Hf Hf O Hf O O Hf O O O O O W O W Mg Mg O O O", "tags": "010111000101001111101011001110110110000000100001010000011011101101010011221212221111212121112222121211121222112221121122122111121112122122211212111111111111", "positions_angstrom": [[4.548, 9.423, 6.262], [9.849, 3.469, 9.367], [1.286, 8.733, 8.871], [0.644, 2.557, 9.716], [3.296, 9.625, 14.593], [3.195, 1.174, 10.508], [8.358, 1.677, 8.432], [8.595, 7.397, 7.726], [8.01, 4.345, 7.537], [3.56, 4.691, 11.852], [7.079, 8.586, 5.773], [0.656, 1.469, 10.966], [4.397, 6.359, 8.649], [4.321, 5.8, 7.153], [5.722, 10.314, 10.826], [3.821, 9.664, 13.026], [9.109, 8.721, 10.04], [3.902, 3.416, 15.927], [7.793, 6.178, 11.36], [0.946, 1.65, 8.414], [9.371, 7.365, 9.154], [2.76, 8.645, 8.184], [6.07, 1.073, 9.807], [1.078, 3.681, 13.473], [8.089, 6.135, 5.546], [7.242, 4.876, 6.193], [7.168, 9.799, 11.324], [3.419, 2.626, 9.803], [4.874, 9.142, 10.117], [6.336, 0.711, 5.29], [6.285, 6.5, 10.936], [6.421, 3.252, 14.475], [6.229, 2.314, 7.33], [7.875, 4.827, 12.22], [1.955, 1.55, 16.669], [0.662, 1.818, 6.804], [0.393, 9.435, 6.196], [3.767, 2.085, 8.264], [6.037, 2.273, 5.732], [2.039, 2.406, 6.228], [8.977, 3.139, 8.001], [6.831, 1.205, 8.33], [1.889, 0.378, 11.024], [0.237, 0.528, 5.898], [6.647, 10.227, 7.709], [4.456, 2.57, 5.591], [3.451, 2.866, 6.847], [8.536, 9.029, 11.513], [1.895, 8.942, 5.755], [8.85, 3.899, 13.128], [9.952, 2.892, 6.719], [6.951, 3.549, 5.221], [3.434, 4.455, 7.129], [9.718, 8.455, 5.603], [8.378, 7.651, 6.138], [2.425, 3.812, 12.601], [1.993, 3.444, 9.819], [3.227, 8.516, 6.61], [9.431, 9.732, 12.643], [8.594, 2.304, 13.185], [2.357, 10.238, 12.452], [3.613, 6.975, 6.282], [4.294, 3.631, 10.779], [3.115, 6.039, 11.091], [6.135, 9.835, 6.212], [8.772, 6.158, 10.061], [0.512, 7.299, 9.048], [8.298, 7.513, 12.271], [0.296, 9.447, 7.81], [5.799, 5.492, 6.586], [4.373, 6.781, 13.888], [1.474, 9.541, 10.229], [1.532, 0.13, 21.25], [5.366, 8.884, 20.771], [6.895, 6.806, 18.996], [0.163, 0.134, 22.723], [10.397, 7.218, 14.994], [9.369, 1.88, 22.35], [1.531, 7.13, 21.249], [9.369, 8.879, 22.353], [6.426, 8.718, 17.013], [1.647, 3.647, 19.123], [4.227, 1.025, 18.362], [4.26, 8.056, 12.759], [5.412, 7.133, 22.729], [5.895, 6.855, 17.086], [8.223, 0.13, 22.778], [2.691, 5.427, 18.742], [2.644, 1.88, 20.966], [8.273, 5.435, 18.702], [6.919, 3.639, 19.179], [6.1, 2.792, 16.987], [0.164, 7.133, 22.723], [8.223, 3.631, 22.777], [4.116, 8.879, 22.354], [6.78, 7.13, 21.255], [5.511, 6.869, 14.996], [0.116, 5.386, 20.765], [1.587, 8.322, 15.182], [7.892, 1.881, 20.966], [4.125, 3.459, 18.826], [6.782, 0.795, 18.677], [7.865, 3.466, 16.113], [1.531, 3.63, 21.249], [7.581, 10.256, 16.95], [8.223, 7.13, 22.779], [5.412, 0.132, 22.727], [7.892, 5.381, 20.966], [8.9, 4.517, 14.677], [9.364, 0.732, 14.212], [7.894, 8.88, 20.967], [5.412, 3.632, 22.729], [4.116, 5.38, 22.355], [7.22, 5.348, 16.889], [5.751, 0.723, 15.742], [4.116, 1.879, 22.356], [4.567, 7.195, 10.36], [9.664, 6.638, 17.86], [0.117, 8.885, 20.766], [5.366, 5.385, 20.772], [1.643, 7.104, 19.197], [0.163, 3.632, 22.721], [2.971, 3.631, 22.777], [1.59, 8.657, 17.005], [0.613, 10.108, 14.748], [2.392, 1.826, 18.562], [8.601, 1.589, 15.934], [6.781, 0.129, 21.255], [8.277, 9.738, 15.018], [0.783, 2.096, 13.898], [4.114, 6.081, 17.498], [2.971, 0.13, 22.778], [10.339, 5.514, 16.256], [0.116, 1.885, 20.764], [2.645, 8.881, 20.963], [1.418, 0.098, 19.104], [9.368, 5.38, 22.351], [6.78, 3.631, 21.255], [5.365, 1.886, 20.771], [2.138, 0.959, 14.871], [9.242, 9.611, 17.862], [2.97, 7.13, 22.776], [0.386, 8.843, 18.589], [2.644, 5.381, 20.964], [1.194, 4.517, 14.832], [4.481, 5.34, 13.081], [3.836, 1.677, 13.991], [10.348, 4.157, 12.533], [5.099, 2.289, 15.179], [1.598, 5.44, 17.079], [5.564, 2.273, 18.702], [2.94, 5.076, 15.717], [8.963, 8.193, 14.104], [4.976, 0.031, 12.292], [2.917, 6.802, 14.653], [9.35, 4.071, 17.335]]}, "structure_after_r2SCAN": {"cell_angstrom": [10.5, 10.5, 28.0], "elements": "O O Si Si O O O O O Si O O O Si Si Si O O Si O Si O O Si O Si O Si O O O O O O O Si Si O Si O Si Si Si O O O Si Si O Si O O O O Si O O Si O O O O O O Si O O O O O Si O Hf O O O O Hf Hf Hf O O O O O Hf O Hf O Hf O O O O Hf Hf O O Hf O O O Hf Hf Hf O O O O Hf O O Hf O O Hf Hf O O O O O O O O Hf O Hf O O O O Hf O O O Hf Hf O Hf O O Hf O O O O O W O W Mg Mg O O O", "tags": "010111000101001111101011001110110110000000100001010000011011101101010011221212221111212121112222121211121222112221121122122111121112122122211212111111111111", "positions_angstrom": [[4.548, 9.423, 6.262], [9.848, 3.474, 9.357], [1.286, 8.733, 8.871], [0.647, 2.572, 9.712], [3.363, 9.686, 14.541], [3.204, 1.216, 10.506], [8.358, 1.677, 8.432], [8.595, 7.397, 7.726], [8.01, 4.345, 7.537], [3.596, 4.75, 11.797], [7.079, 8.586, 5.773], [0.667, 1.484, 10.955], [4.397, 6.359, 8.649], [4.321, 5.8, 7.153], [5.747, 10.34, 10.802], [3.873, 9.705, 12.985], [9.118, 8.737, 10.006], [3.971, 3.49, 15.854], [7.801, 6.199, 11.339], [0.946, 1.65, 8.414], [9.377, 7.371, 9.15], [2.76, 8.645, 8.184], [6.08, 1.106, 9.796], [1.125, 3.749, 13.4], [8.089, 6.135, 5.546], [7.242, 4.876, 6.193], [7.188, 9.81, 11.28], [3.423, 2.66, 9.791], [4.891, 9.185, 10.075], [6.336, 0.711, 5.29], [6.3, 6.531, 10.888], [6.501, 3.311, 14.382], [6.229, 2.314, 7.33], [7.887, 4.841, 12.176], [1.989, 1.661, 16.58], [0.662, 1.818, 6.804], [0.393, 9.435, 6.196], [3.767, 2.085, 8.264], [6.037, 2.273, 5.732], [2.039, 2.406, 6.228], [8.977, 3.139, 8.001], [6.831, 1.205, 8.33], [1.904, 0.4, 11.003], [0.237, 0.528, 5.898], [6.647, 10.227, 7.709], [4.456, 2.57, 5.591], [3.451, 2.866, 6.847], [8.559, 9.049, 11.485], [1.895, 8.942, 5.755], [8.896, 3.914, 13.054], [9.952, 2.892, 6.719], [6.951, 3.549, 5.221], [3.434, 4.455, 7.129], [9.718, 8.455, 5.603], [8.378, 7.651, 6.138], [2.472, 3.86, 12.528], [1.991, 3.465, 9.782], [3.227, 8.516, 6.61], [9.473, 9.753, 12.588], [8.659, 2.32, 13.078], [2.402, 10.235, 12.403], [3.613, 6.975, 6.282], [4.317, 3.687, 10.712], [3.118, 6.096, 11.051], [6.135, 9.835, 6.212], [8.782, 6.162, 10.044], [0.512, 7.299, 9.048], [8.304, 7.536, 12.236], [0.296, 9.447, 7.81], [5.799, 5.492, 6.586], [4.457, 6.838, 13.818], [1.476, 9.566, 10.208], [1.637, 0.214, 21.141], [5.472, 8.968, 20.662], [6.987, 6.873, 18.888], [0.268, 0.218, 22.614], [10.45, 7.279, 14.915], [9.474, 1.964, 22.241], [1.636, 7.214, 21.14], [9.474, 8.962, 22.244], [6.541, 8.786, 16.92], [1.758, 3.731, 19.012], [4.31, 1.122, 18.203], [4.324, 8.107, 12.679], [5.517, 7.217, 22.62], [5.994, 6.925, 17.004], [8.329, 0.214, 22.669], [2.791, 5.513, 18.645], [2.749, 1.964, 20.857], [8.379, 5.51, 18.625], [7.035, 3.7, 19.058], [6.167, 2.846, 16.879], [0.269, 7.217, 22.614], [8.328, 3.714, 22.668], [4.221, 8.963, 22.245], [6.885, 7.214, 21.146], [5.63, 6.946, 14.882], [0.222, 5.47, 20.656], [1.639, 8.378, 15.086], [7.997, 1.964, 20.858], [4.25, 3.553, 18.763], [6.867, 0.854, 18.602], [7.934, 3.531, 16.059], [1.636, 3.714, 21.14], [7.684, 10.328, 16.895], [8.328, 7.213, 22.67], [5.517, 0.216, 22.618], [7.998, 5.465, 20.857], [8.972, 4.526, 14.595], [9.422, 0.775, 14.157], [7.999, 8.963, 20.858], [5.517, 3.716, 22.62], [4.221, 5.464, 22.246], [7.33, 5.437, 16.772], [5.799, 0.789, 15.618], [4.222, 1.963, 22.247], [4.586, 7.242, 10.343], [9.759, 6.712, 17.773], [0.222, 8.968, 20.657], [5.471, 5.469, 20.662], [1.753, 7.194, 19.088], [0.268, 3.715, 22.612], [3.076, 3.715, 22.668], [1.688, 8.719, 16.895], [0.678, 10.176, 14.675], [2.467, 1.901, 18.462], [8.691, 1.654, 15.865], [6.886, 0.213, 21.146], [8.315, 9.805, 14.944], [0.853, 2.17, 13.833], [4.207, 6.156, 17.384], [3.077, 0.214, 22.668], [10.421, 5.575, 16.183], [0.222, 1.969, 20.655], [2.75, 8.964, 20.854], [1.527, 0.169, 18.991], [9.473, 5.464, 22.242], [6.885, 3.714, 21.146], [5.47, 1.969, 20.662], [2.198, 1.03, 14.805], [9.354, 9.666, 17.746], [3.076, 7.214, 22.667], [0.503, 8.912, 18.497], [2.749, 5.464, 20.856], [1.262, 4.608, 14.738], [4.545, 5.399, 12.998], [3.873, 1.762, 13.905], [10.391, 4.197, 12.448], [5.163, 2.363, 15.083], [1.678, 5.525, 16.996], [5.645, 2.346, 18.609], [3.014, 5.149, 15.646], [8.962, 8.222, 14.084], [5.015, 0.086, 12.255], [3.004, 6.87, 14.577], [9.424, 4.145, 17.264]]}, "run_times": ["melt and quench of 2 cells with the learned potential PET-MAD, 64 runs (156 atoms): 2,168 to 6,032 s each on 4 vCPUs (AMD EPYC, Intel Xeon).", "r²SCAN relaxation, 128 runs (156 atoms): 76 to 901 s each on 16 vCPUs (AMD EPYC, Intel Xeon).", "HSE06 single point, 4 runs (156 atoms): 387 to 695 s each on 16 vCPUs (AMD EPYC)."]}